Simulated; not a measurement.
{"subject": "A step of wet etching: the Ge–H bond of Ge(SiH₃)₃–H, attacked in water by peracetic acid with HF, as an oxidant, with 3 further water molecules", "context": "The cluster is a free molecule that stands for one site of SiGe, with no lattice to hold it. The etchant is met in mixtures of HF, H₂O₂ and acetic acid. Clusters and etchants are crossed systematically, so this needn't be a workable etch, and one step's rate isn't a film's etch rate.", "cluster_smiles": "[SiH3][Ge:1]([SiH3])([SiH3])[H:2]", "etchant_smiles": "[OH:3][O:4]C(C)=O.F", "numbered_atoms": "1 is the centre, 2 leaves it, and 3 or an atom like it attacks, and parts from 4. Protons on N, O, S and halogens are free to move, so the names are of the starting forms.", "total_charge": 0, "method": {"search": "A learned potential (OrbMol-v2), with a correction for the solvent that we fitted to DFT, searched at random for the complexes, intermediates and saddles, with protons passing directly or by way of the other molecules. It kept only paths on which the named etchant breaks the named bond, though a water may bind the centre too, and which leave the cluster's other bonds whole. So an attack by another of the molecules, on another bond or on a capping group may be faster. Most of that search ran on a quicker network that we taught to copy the potential, which then refined the lowest. All structures are closed shells, so no path by way of radicals, or of the solid's own electrons and holes, was searched.", "structures_and_vibrations": "B3LYP-D4 in PySCF, in a C-PCM continuum of water with SMD's radii (but at least 2 Å for metals), then converged the lowest candidates, followed each saddle downhill to both its ends by relaxations in short steps, and gave the vibrations, by differences of its forces. Its basis is def2-SVP on H to F, and def2-TZVP on heavier atoms without the main groups' f functions, with diffuse functions on N, chalcogens and halogens. Every structure, vibration and energy here is from DFT or beyond. ", "energies": "Final energies are single points by PySCF, in the def2-TZVPD basis with density fitting, in SMD's continuum of water at 25 °C, with SMD18's radii for Br and I and at least 2 Å for each metal. Elements past Kr have def2's scalar-relativistic core potentials, and there is no other relativity, no spin–orbit coupling and no counterpoise correction. The second continuum is C-PCM, with 1.2 times the van der Waals radii (1.32 Å for H, and at least 2.4 Å for metals) and no surface tensions. The values in a vacuum are on the same structures. There most ions with two or more negative charges don't bind their last electrons, which only the basis holds in. CCSD(T) is a composite estimate of its basis limit in a vacuum, with ωB97M-V's solvation energy added: Hartree–Fock in quadruple zeta, MP2's correlation extrapolated from triple and quadruple zeta (both by PySCF), and Psi4's DLPNO-CCSD(T) less its local MP2 in triple zeta, with its normal cut-offs, but for a tight one on pairs and looser ones on triples. The bases are jun-cc-pV(n+d)Z for H, B to F and Al to Cl, cc-pwCVnZ for the d block, and aug-cc-pwCVnZ less its highest diffuse shell for the heavier p block, with core potentials from Cu on. The d block's outer cores and the heavier p block's d shells are correlated, and other cores are frozen. On 14 small reactions of ours, the local approximation was 0.014 eV (0.6% of their mean size) from canonical CCSD(T) on average, and at most 0.04 eV (3%), and bound every complex a little too weakly.", "charges_and_bond_orders": "Charges, Wiberg's bond orders (both in intrinsic atomic orbitals) and frontier levels are ωB97M-V's in SMD. Atoms are numbered by their lines in that point's own structure, and angles are in degrees.", "free_energies": "A free energy adds to each method's energy the zero-point and thermal terms of a rigid rotor and harmonic oscillator, with Grimme's free-rotor entropy for soft modes, at 1 mol/L. Each state is the lowest arrangement that was found for it, with no symmetry number or entropy of conformers, so values are for one bond. Changes of conformer and of hydrogen bonds, the moves of protons away from an intermediate's centre or within the reactants' and products' complexes, and a metal's uptake of water are all taken to be fast.", "barriers_and_rates": "The barrier is the largest rise in free energy along the path, from the separate reactants, their complex, or any intermediate that is reached before that rise's top. B3LYP-D4, with estimated thermal terms, judges which minima off the path are so reached. But where such a minimum seemed deep enough to raise the barrier, and its way in lay within about 30 kJ/mol of that top, ωB97M-V at 25 °C settles it for all methods. Every method's barrier is along the path that is lowest by ωB97M-V, which needn't be its own lowest. Rates are Eyring's, with no tunnelling or recrossing. The continuum is that of pure water at 25 °C at every temperature, which is a rough stand-in for a hot or concentrated bath, and its own entropy is counted in the energy. Bringing molecules together costs a gas's entropy here, so a barrier from the separate reactants probably grows too fast with temperature, by roughly 15 kJ/mol in 100 K, and these rates give no reliable activation energy."}, "known_errors": "These calculations missed their check against measurements, in every method. On 31 measured rates of molecules in water, ωB97M-V's barriers are 13 kJ/mol (17%) off on average, which is over a hundredfold in rate. It orders 49 of 53 clearly different pairs of molecules' rates rightly, but its differences are about as far off as the measured ones are large. Against 19 etch rates of Si, Ge and their compounds, each taken as one site's barrier, it's 27 kJ/mol (30%) off, and orders only 16 of 21 clear pairs rightly, so it doesn't predict selectivities. Its 22 activation energies are 30 kJ/mol (51%) too low on average. No molecule tested an oxidation, fluoride's attack on Si, or any bond of Si or Ge but Si–O, and nothing tested HfO₂, ZrO₂, a low-k film or any III–V compound but AlN. For bonds of Ge, ωB97M-V rightly makes SiGe slower than Si in TMAH, but with a barrier 40 kJ/mol (46%) too high. That of Ge in H₂O₂ is 57 (83%) too high, which wrongly makes it slower than Si there, though it really etches far faster. In our oxidations by peroxides, ωB97M-V is on average 14 kJ/mol (about 12% of the barrier) above CCSD(T) at 100 highest saddles whose O–O is over 1.7 Å, by up to 49, but on average level with it at 292 shorter ones. So a barrier with a long O–O is probably too high, and its choice between two mechanisms with unlike O–O lengths is unreliable. The products' complex is the lowest oxidised form that was found, which may lie further steps beyond the last saddle. In our own tests, three new searches in place of the one, with an earlier and less thorough way of following them up, moved 102 barriers by 4 kJ/mol (6%) on average, 13 of them by over 10, and by at most 26. Converging and vibrating the structures again in a triple-zeta basis on every atom moved 21 smaller cases' barriers by 1.2 kJ/mol (1.4%) on average, and by at most 4. The forces leave out the grid's response. Adding it, on a finer grid, moved 34 structures' free energies by 0.3 kJ/mol on average (0.4% of a typical barrier), and by at most 3.", "separate_reactants": {"about": "The zero of every level is the cluster alone at 1 mol/L, and the etchant together with its waters at 1 mol/L, each in the continuum. That leaves out the coming together of C₂H₄O₃ and HF from a dilute bath, whose free energy is +7 kJ/mol by ωB97M-V at 1 mol/L, from three waters round each.", "cluster": {"centre": "Ge2", "centre's_charge": -0.13, "centre's_neighbours": [{"atoms": "Ge2–H8", "group": "H, which leaves", "length_ang": 1.547, "bond_order": 0.97, "charge": -0.05}, {"atoms": "Ge2–Si1", "group": "SiH₃", "length_ang": 2.391, "bond_order": 0.99, "charge": 0.45, "angle_from_the_leaving_atom": 108}, {"atoms": "Ge2–Si3", "group": "SiH₃", "length_ang": 2.391, "bond_order": 0.99, "charge": 0.45, "angle_from_the_leaving_atom": 109}, {"atoms": "Ge2–Si4", "group": "SiH₃", "length_ang": 2.391, "bond_order": 0.99, "charge": 0.45, "angle_from_the_leaving_atom": 108}], "highest_filled_eV": -9.609, "lowest_empty_eV": 1.008}, "etchant_with_its_waters": {"molecules": "C₂H₄O₃ + HF + 3 H₂O", "highest_filled_eV": -11.069}}, "mechanism": "oxidation in one step", "lowest_path_found": [{"point": "the reactants' complex", "molecules": "C₂H₄O₃ + GeSi₃H₁₀ + HF + 3 H₂O", "free_energy_at_25_C_kJ_per_mol": {"ωB97M-V": 23.7, "PBE0-D3(BJ)": 21.5, "r²SCAN-D4": 24.6, "LC-ωPBE-D3(BJ)": 18.2, "ωB97M-V in C-PCM": 35.0}, "energy_without_thermal_terms_by_ωB97M-V_kJ_per_mol": -26.4, "centre": "Ge2", "centre's_charge": -0.14, "centre's_neighbours": [{"atoms": "Ge2–H5", "group": "H, which leaves", "length_ang": 1.54, "bond_order": 0.96, "charge": -0.06}, {"atoms": "Ge2–Si1", "group": "SiH₃", "length_ang": 2.39, "bond_order": 0.99, "charge": 0.45, "angle_from_the_leaving_atom": 110}, {"atoms": "Ge2–Si3", "group": "SiH₃", "length_ang": 2.39, "bond_order": 0.99, "charge": 0.45, "angle_from_the_leaving_atom": 108}, {"atoms": "Ge2–Si4", "group": "SiH₃", "length_ang": 2.391, "bond_order": 0.99, "charge": 0.44, "angle_from_the_leaving_atom": 109}]}, {"point": "saddle 1", "what": "Between the two ends of its descents, Ge2–O6 forms, H5–O6 forms, Ge2–H5 breaks and O6–O7 breaks.", "unstable_mode_per_cm": "778i", "that_mode_mostly_changes": ["H5–O6", "Ge2–H5"], "free_energy_at_25_C_kJ_per_mol": {"ωB97M-V": 127.3, "PBE0-D3(BJ)": 97.6, "r²SCAN-D4": 63.6, "LC-ωPBE-D3(BJ)": 145.3, "ωB97M-V in C-PCM": 137.4}, "energy_without_thermal_terms_by_ωB97M-V_kJ_per_mol": 82.2, "centre": "Ge2", "centre's_charge": -0.09, "centre's_neighbours": [{"atoms": "Ge2–H5", "group": "H, which leaves", "length_ang": 1.636, "bond_order": 0.68, "charge": 0.03}, {"atoms": "Ge2–Si1", "group": "SiH₃", "length_ang": 2.392, "bond_order": 0.98, "charge": 0.47, "angle_from_the_leaving_atom": 104}, {"atoms": "Ge2–Si3", "group": "SiH₃", "length_ang": 2.396, "bond_order": 0.98, "charge": 0.47, "angle_from_the_leaving_atom": 103}, {"atoms": "Ge2–Si4", "group": "SiH₃", "length_ang": 2.393, "bond_order": 0.98, "charge": 0.46, "angle_from_the_leaving_atom": 108}, {"atoms": "Ge2–O6", "group": "OH(O)", "length_ang": 3.016, "bond_order": 0.11, "charge": -0.42, "hydrogen_bonds_accepted": 0, "angle_from_the_leaving_atom": 9}], "other_changing_bonds": [{"atoms": "H5–O6", "length_ang": 1.418, "bond_order": 0.24}, {"atoms": "O6–O7", "length_ang": 1.719, "bond_order": 0.66}]}, {"point": "the products' complex", "molecules": "GeSi₃H₁₀O + C₂H₄O₂ + HF + 3 H₂O", "free_energy_at_25_C_kJ_per_mol": {"ωB97M-V": -332.4, "PBE0-D3(BJ)": -336.0, "r²SCAN-D4": -327.4, "LC-ωPBE-D3(BJ)": -339.0, "ωB97M-V in C-PCM": -329.3}, "energy_without_thermal_terms_by_ωB97M-V_kJ_per_mol": -388.1, "centre": "Ge2", "centre's_charge": 0.29, "centre's_neighbours": [{"atoms": "Ge2–H5", "group": "H(O), which leaves", "length_ang": 2.927, "bond_order": 0, "charge": 0.39}, {"atoms": "Ge2–Si1", "group": "SiH₃", "length_ang": 2.402, "bond_order": 0.96, "charge": 0.44}, {"atoms": "Ge2–Si3", "group": "SiH₃", "length_ang": 2.4, "bond_order": 0.97, "charge": 0.44}, {"atoms": "Ge2–Si4", "group": "SiH₃", "length_ang": 2.401, "bond_order": 0.96, "charge": 0.44}, {"atoms": "Ge2–O6", "group": "OH", "length_ang": 1.864, "bond_order": 0.69, "charge": -0.79, "hydrogen_bonds_accepted": 1}]}], "barrier": {"at_25_C_kJ_per_mol": {"ωB97M-V": 127.3, "PBE0-D3(BJ)": 97.6, "r²SCAN-D4": 63.6, "LC-ωPBE-D3(BJ)": 145.3, "ωB97M-V in C-PCM": 137.4}, "range_over_the_methods_kJ_per_mol": 81.7, "that_range_as_percent_of_ωB97M-V's_barrier": 64, "by_ωB97M-V_it_runs": "from the separate reactants to saddle 1", "its_parts_by_ωB97M-V_kJ_per_mol": {"energy_in_a_vacuum": 80.8, "the_continuum": 1.4, "zero_point_energy": -6.3, "thermal_enthalpy": 2.8, "minus_T_times_entropy": 48.6}, "the_same_rise_by_the_structures'_B3LYP-D4_kJ_per_mol": 90.2}, "rates": [{"celsius": 25, "barrier_by_ωB97M-V_kJ_per_mol": 127.3, "log10_of_the_rate_per_second_with_1_mol_per_L_of_etchant_with_its_parts_together": {"ωB97M-V": -9.5, "PBE0-D3(BJ)": -4.3, "r²SCAN-D4": 1.6, "LC-ωPBE-D3(BJ)": -12.7, "ωB97M-V in C-PCM": -11.3}}, {"celsius": 80, "barrier_by_ωB97M-V_kJ_per_mol": 137.0, "log10_of_the_rate_per_second_with_1_mol_per_L_of_etchant_with_its_parts_together": {"ωB97M-V": -7.4, "PBE0-D3(BJ)": -3.0, "r²SCAN-D4": 2.0, "LC-ωPBE-D3(BJ)": -10.0, "ωB97M-V in C-PCM": -8.9}}], "net_reaction": {"about": "That bond's reaction with the neutral reagent, between separate molecules in the continuum with no explicit water, each at 1 mol/L but for water, which is pure. The path's own products may differ from these, as by taking up water. Against eight measured equilibria, ωB97M-V's net reactions are 28 kJ/mol (109%) too favourable for the four in which HF replaces a borate's OH, and 6 (47%) off on average for the rest.", "smiles": "CC(=O)OO + [SiH3][GeH]([SiH3])[SiH3] >> CC(=O)O + [OH][Ge]([SiH3])([SiH3])[SiH3]", "free_energy_at_25_C_kJ_per_mol": {"ωB97M-V": -343.7, "PBE0-D3(BJ)": -336.9, "r²SCAN-D4": -330.9, "LC-ωPBE-D3(BJ)": -344.6, "CCSD(T)": -349.4, "ωB97M-V in C-PCM": -335.7}, "energy_without_thermal_terms_by_ωB97M-V_kJ_per_mol": -351.4}, "starts_in_the_search": 7464, "doubts": ["Some of these results are doubtful; see the notes after them."], "series": ["Ge–H, with H or SiH₃ on the centre, in which what changes is the number of SiH₃ groups on the centre", "Ge–H, with OH or SiH₃ on the centre, in which what changes is the number of SiH₃ groups on the centre", "Ge–H, with F or SiH₃ on the centre, in which what changes is the number of SiH₃ groups on the centre", "Ge–H, with SiH₃ or GeH₃ on the centre, in which what changes is the number of GeH₃ groups on the centre", "M–H with three M′H₃ groups, in which what changes is the elements M and M′", "Ge(SiH₃)₃–H with each etchant"], "structures_ang": {"the separate cluster": ["Si 1.517 1.681 0.146", "Ge -0.335 0.299 -0.470", "Si 0.434 -1.801 -1.315", "Si -1.781 -0.033 1.405", "H 1.044 3.000 0.644", "H 2.298 1.022 1.225", "H 2.415 1.908 -1.017", "H -1.134 1.016 -1.584", "H 1.203 -2.516 -0.263", "H -0.711 -2.656 -1.726", "H 1.320 -1.600 -2.492", "H -2.950 -0.870 1.029", "H -2.279 1.270 1.921", "H -1.041 -0.719 2.496"], "the reactants' complex": ["Si 2.238 1.621 1.103", "Ge 0.940 -0.387 1.129", "Si 2.349 -2.302 0.881", "Si -0.244 -0.514 3.202", "H -0.074 -0.383 -0.031", "O -1.645 0.588 -2.699", "O -0.346 0.064 -2.996", "C 0.642 0.859 -2.543", "C 1.980 0.268 -2.864", "O 0.444 1.899 -1.947", "F -2.885 -1.654 -2.174", "O -3.151 0.561 1.001", "O -2.647 -1.873 0.173", "O -1.556 2.501 -0.048", "H 3.121 1.694 -0.088", "H 3.094 1.649 2.319", "H 1.357 2.817 1.128", "H 3.325 -2.368 2.000", "H 3.103 -2.237 -0.398", "H 1.542 -3.551 0.888", "H 0.726 -0.654 4.320", "H -1.047 0.715 3.433", "H -1.159 -1.685 3.224", "H -2.137 -0.263 -2.525", "H 2.661 1.074 -3.170", "H 1.913 -0.502 -3.643", "H 2.374 -0.187 -1.941", "H -2.534 1.248 0.640", "H -1.725 -2.101 0.375", "H -3.169 0.706 1.959", "H -2.774 -1.775 -1.117", "H -2.794 -0.948 0.549", "H -0.981 2.901 0.623", "H -0.943 2.220 -0.761"], "saddle 1": ["Si 3.395 -1.032 2.454", "Ge 1.227 -0.027 2.342", "Si 1.106 2.124 3.393", "Si -0.541 -1.507 2.982", "H 1.039 0.336 0.758", "O 1.124 0.273 -0.656", "O 1.242 0.330 -2.370", "C 0.186 0.841 -2.940", "C 0.319 0.915 -4.444", "O -0.833 1.217 -2.356", "F 0.000 -2.087 -0.719", "O -1.961 1.127 0.165", "O -2.258 -1.452 -0.491", "O -2.960 -0.611 -2.950", "H 4.419 -0.087 1.941", "H 3.417 -2.270 1.634", "H 3.714 -1.377 3.864", "H 2.182 3.003 2.871", "H 1.271 1.965 4.861", "H -0.214 2.744 3.114", "H -1.859 -0.911 2.654", "H -0.400 -2.815 2.298", "H -0.457 -1.717 4.452", "H 0.740 -0.657 -0.666", "H -0.465 0.277 -4.881", "H 1.304 0.588 -4.796", "H 0.131 1.954 -4.755", "H -1.415 1.239 -0.646", "H -2.202 -0.540 -0.087", "H -1.360 1.312 0.903", "H -1.073 -1.815 -0.616", "H -2.602 -1.266 -1.408", "H -3.853 -0.235 -3.003", "H -2.362 0.162 -2.899"], "the products' complex": ["Si 2.703 -1.875 1.469", "Ge 0.979 -0.228 1.763", "Si 1.774 2.031 1.614", "Si -0.481 -0.629 3.627", "H 0.561 0.080 -1.118", "O -0.106 -0.377 0.255", "O 1.102 0.270 -1.958", "C 0.915 1.467 -2.477", "C 1.801 1.756 -3.654", "O 0.102 2.280 -2.034", "F -3.776 0.710 -1.234", "O -3.885 -1.935 -0.617", "O -1.803 1.580 -0.245", "O -1.355 -2.725 0.043", "H 2.095 -3.227 1.385", "H 3.642 -1.829 2.620", "H 3.448 -1.595 0.215", "H 2.526 2.220 0.348", "H 2.676 2.290 2.765", "H 0.634 2.980 1.658", "H 0.272 -0.456 4.895", "H -1.608 0.337 3.585", "H -1.018 -2.012 3.559", "H -0.539 -1.274 0.169", "H 1.737 0.933 -4.382", "H 2.845 1.807 -3.305", "H 1.523 2.706 -4.124", "H -4.270 -2.402 -1.374", "H -1.277 0.799 0.088", "H -3.873 -0.987 -0.879", "H -2.884 1.112 -0.805", "H -1.186 1.939 -0.933", "H -2.275 -2.484 -0.238", "H -1.000 -3.261 -0.682"]}, "notes_on_the_results": {"doubts": ["The structures' own method gives a barrier 37 kJ/mol lower, so ωB97M-V's own saddle may lie elsewhere."]}, "run_times": ["search by a learned potential (OrbMol-v2) plus a model of solvation (34 atoms): 1,140 s on 32 vCPUs (Intel Xeon).", "convergence of saddles, with the descents to their ends, by B3LYP-D4 in C-PCM water, in PySCF (34 atoms): 1,763 s on 16 vCPUs (AMD EPYC).", "relaxation of the lowest candidates by B3LYP-D4 in C-PCM water, in PySCF, 2 runs (34 atoms): 612 to 1,237 s each on 16 vCPUs (AMD EPYC, Intel Xeon).", "vibrations by B3LYP-D4 in C-PCM water, in PySCF, 3 runs (34 atoms): 1,056 to 2,055 s each on 32 vCPUs (AMD EPYC, Intel Xeon).", "search by a learned potential (OrbMol-v2) plus a model of solvation, 3 runs (14 to 20 atoms): 23 to 1,059 s each on 16 vCPUs (AMD EPYC).", "relaxation of the lowest candidates by B3LYP-D4 in C-PCM water, in PySCF, 5 runs (8 to 20 atoms): 24 to 468 s each on 4 vCPUs (AMD EPYC).", "vibrations by B3LYP-D4 in C-PCM water, in PySCF, 3 runs (14 to 20 atoms): 105 to 291 s each on 16 vCPUs (AMD EPYC).", "search by a learned potential (OrbMol-v2) plus a model of solvation, 2 runs (8 to 9 atoms): 22 to 279 s each on 4 vCPUs (AMD EPYC).", "vibrations by B3LYP-D4 in C-PCM water, in PySCF, 2 runs (8 to 9 atoms): 50 to 58 s each on 4 vCPUs (AMD EPYC).", "def2-TZVPD single points in PySCF, in four functionals in SMD water, and in ωB97M-V also in C-PCM and a vacuum, 3 runs (34 atoms): 808 to 1,363 s each on 8 vCPUs (AMD EPYC, Intel Xeon).", "def2-TZVPD single points in PySCF, in four functionals in SMD water, and in ωB97M-V also in C-PCM and a vacuum, 5 runs (8 to 20 atoms): 44 to 372 s each on 4 vCPUs (AMD EPYC)."]}